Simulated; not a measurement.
{"formula": "Si(CN2)2", "space_group": "Pn-3m", "property": "point defect", "of": {"defect": "P on Si's site"}, "method": {"name": "HSE06 supercell at one k-point, with the atoms relaxed from where r²SCAN left them after a search in PBEsol, and corrected for its size, with r²SCAN's changes of energy in a larger supercell of 126 atoms", "program": "VASP 6.6.1, with our DFT code for the band gap and the permittivities, and pydefect 0.10.1 for the correction", "known_error": "Twenty donors' levels were 0.13 eV from measured ones on average, but the eight deeper than 0.1 eV were 0.3 off and the worst 1.2; those tests had no larger supercell and no relaxation in the hybrid."}, "notes": ["Charges from +1 to −1 were calculated, in a supercell of 56 atoms whose images lie 11.5 Å apart. There, at one mean-value k-point, away from Γ, VASP relaxed nine defect structures with PBEsol, and then, with r²SCAN, the best at each charge that the defect held. A relaxation stops, often at its first step in the second functional, once it is predicted to gain under 4 meV more in the first or 8 meV in the second, and that gain is counted. One that runs out of steps may have up to 50 meV left. The size correction (after Kumagai and Oba) uses a static permittivity of 4.5.", "Only the nearest neighbours are listed, so longer bonds may be left out.", "The remaining notes are on the crystal's structure and ground state.", "The gap in r²SCAN is typically 20 to 30% too narrow, by our tests."], "caution": "Some of these results are doubtful; see the notes after them.", "structure": {"origin_choice": 2, "cell": {"a": 6.641}, "sites": [["Si", "2a", 0.25, 0.25, 0.25], ["C", "4b", 0, 0, 0], ["N", "8e", 0.1043, 0.1043, 0.1043]], "relaxed_in": "r²SCAN", "starting_structure": "a calculated one from the Materials Project"}, "values": {"host_band_gap_eV": 5.58, "stable_charges": [1, -1], "transition_levels": [{"charges": "+1/-1", "above_valence_band_eV": 3.48, "below_conduction_band_eV": 2.09}]}, "ground_state": {"method": "r²SCAN", "program": "our DFT code", "energy_above_hull_meV_per_atom": 222, "magnetic_order": "none"}, "notes_on_the_results": {"notes": ["The perfect crystal gains by a distortion that a defect or a carrier set off in another calculation, so it is probably unstable at 0 K, and these numbers are for the undistorted form.", "VASP then relaxed the perfect cell and three of the defect's structures in HSE06, on the same lattice. The perfect cell's atoms hardly moved. The valence-band top is the perfect cell's highest level, moved by r²SCAN's step from its k-point to the true top. The gap of 5.58 eV is HSE06's by our DFT code on r²SCAN's structure, plus the 0.01 eV by which relaxing widened it at the cell's k-point.", "With r²SCAN, VASP also relaxed the states that are stable or nearly so in a larger supercell, of 126 atoms whose images lie 14.9 Å apart, and corrected them likewise. That changed their energies by −0.14 eV at +1, −0.13 eV at 0 and −0.07 eV at −1. HSE06 wasn't run in that cell, and its energies at those charges are given the same changes.", "As the Fermi level rises through the gap, the defect's charge goes from +1 to −1. (+1/−1) lies 3.48 eV above the valence-band top and 2.09 eV below the conduction-band bottom. It takes more than one electron at once (negative U), and there the charge 0 lies 0.44 eV higher.", "Counting from the valence-band top, the study from r²SCAN's energies, in HSE06's gap of 5.57 eV on r²SCAN's structure, has (+1/−1) at 3.45 eV.", "At a charge of +1, it has 4 N at 1.60 Å, where Si had 4 N at 1.68 Å. At a charge of −1, it has 4 N at 1.69 to 2.00 Å, where Si had 4 N at 1.68 Å, and 2 N atoms have moved 0.9 to 1.0 Å off their sites.", "The defect's own relaxation in HSE06 gained 0.03 eV at +1, 0.07 eV at 0 and 0.03 eV at −1.", "The following capture's numbers are only for information, and aren't settled, since one of its two states isn't counted as stable. At a charge of −1 the defect can capture a hole from the valence-band top, which frees 3.05 eV. The atoms then move, by 3.6 amu^½ Å in mass-weighted distance, and give 1.45 eV to phonons, so the emission peaks at 1.59 eV. Of that relaxation, 0.31 eV is the correction for the cell's size, mostly for the ions' polarisation beyond it. The motion and its forces are only those within the cell. By the forces that set off that motion, the phonons' mean energy is 105 meV, and so the Huang–Rhys factor is 14. That makes the band 0.92 eV wide at half its height in the cold, and 0.93 eV at 300 K. The two states' parabolas cross 0.44 eV up, which is the classical barrier to capture without light. Any error in HSE06's gap passes into these energies. This capture is at the level (0/−1), 3.05 eV above the valence-band top and 2.53 eV below the conduction-band bottom. That isn't among the levels above, since the state at a charge of 0 misses being stable by 0.44 eV where it comes nearest. In that state, with one unpaired electron and 40% of the atoms' spin on one P, it has 4 N at 1.64 to 1.76 Å, where Si had 4 N at 1.68 Å.", "At a charge of −1 at least one starting structure didn't settle, or rearranged the whole cell, and is left out.", "HSE06 often makes so wide a gap too narrow, by a few tenths of an eV or, in the widest, by over 2 eV, so levels may lie further from one edge or both than is given, and one just inside the true gap may be missed."]}, "run_times": {"this_property": ["Our DFT code, r²SCAN single point (14 atoms, 32 k-points): 8 s on 4 vCPUs (Intel Xeon Platinum 8375C).", "Our DFT code, HSE06 single point with band energies (14 atoms, 3×3×3 k-mesh, bands at 5 k-points): 19 s on 16 vCPUs (AMD EPYC).", "Our DFT code, r²SCAN single point with band energies (14 atoms, 54 k-points, bands at 4 k-points): 4 s on 4 vCPUs (Intel Xeon 6975P-C).", "Our DFT code, r²SCAN DFPT Γ-point phonons, permittivity and Born charges with their ground state (14 atoms, 32 k-points, further k-points of its own for the field's response): 32 s on 4 vCPUs (Intel Xeon 6975P-C).", "pydefect, finite-size charge corrections, 13 runs: 1 to 8 s each on 4 vCPUs, summing to 40 s.", "Its runs, timed or not, include those on the perfect crystal, and the semilocal search for the defect's structures."]}}